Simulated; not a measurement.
{"formula": "LaPdAuAl2", "space_group": "P4/nmm", "property": "plasma frequency and Fermi velocity", "method": {"name": "r²SCAN", "program": "The DFT code and BoltzTraP2 26.3.1", "known_error": "In our tests on 28 metals, its plasma frequencies missed the measured ones by 13% in the median and were mostly too high, most of all in the magnets Fe and FeSn, at 1.7 and 2.6 times the measured."}, "notes": ["BoltzTraP2 interpolated the bands from 660 irreducible k-points. The sums over the Fermi surface are at 300 K, without spin–orbit coupling. The plasma frequency is Drude's, unscreened. All electrons are taken to have one mean free path λ, which isn't calculated. Correlations that make electrons heavier are left out."], "values": {"plasma_frequency_eV": 4.28, "rms_fermi_velocity_1e5_m_per_s": 5.08, "resistivity_times_mean_free_path_1e-16_ohm_m2": 14.4, "lowest_plasma_frequency_eV": 2.67, "highest_plasma_frequency_eV": 4.89, "resistivity_times_mean_free_path_along_best_axis_1e-16_ohm_m2": 10.9, "resistivity_times_mean_free_path_along_worst_axis_1e-16_ohm_m2": 41.2}, "structure": {"origin_choice": 2, "cell": {"a": 4.426, "c": 10.33}, "sites": [["La", "2c", 0.25, 0.25, 0.2475], ["Pd", "2a", 0.75, 0.25, 0], ["Au", "2c", 0.25, 0.25, 0.6349], ["Al", "2b", 0.75, 0.25, 0.5], ["Al", "2c", 0.25, 0.25, 0.8843]], "relaxed_in": "r²SCAN", "starting_structure": "a calculated one from the Open Quantum Materials Database"}, "ground_state": {"method": "r²SCAN", "program": "dft", "energy_above_hull_meV_per_atom": 0, "magnetic_order": "none"}, "notes_on_the_results": {"notes": ["The plasma frequency is 4.89 eV in the ab plane and 2.67 along c, with a root mean square of 4.28. On their own k-mesh, these sums have 0.55 states per eV and atom at the Fermi level.", "The resistivity times λ is 10.9 × 10⁻¹⁶ Ω m² in the ab plane and 41.2 along c, with a harmonic mean of 14.4."]}, "run_times": {"this_property": ["r²SCAN single point with band energies (10 atoms, 256 k-points, bands at 50 k-points): 21 s on 4 vCPUs (AMD EPYC).", "r²SCAN single point with band energies, 6 runs (10 atoms, 256 k-points): from 11 s (bands at 252 k-points) to 20 s (bands at 660 k-points) on 16 vCPUs (AMD EPYC), summing to 89 s.", "BoltzTraP2, band interpolation and Boltzmann transport, 4 runs (10 atoms, 8 bands): from 4 s (50 irreducible k-points) to 7 s (660 irreducible k-points) on 4 vCPUs (AMD EPYC), summing to 21 s.", "Together these used 27 vCPU-minutes."]}}